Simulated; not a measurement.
{"formula": "NaDyNiWO6", "space_group": "P2_1", "property": "relaxed structure and formation energy", "method": {"name": "r²SCAN+U (U = 2.4 eV on Ni and 3 eV on W)", "program": "our DFT code", "known_error": "On oxides and halides with a U in our tests, it missed measured formation enthalpies by 0.03 eV per atom and volumes by 1% on average. Its competing phases and elements may have used any of our builds. Put on one zero, their energies agreed within 0.13 meV per atom in nine of ten, but about one magnetic run in fifty ended in another state."}, "notes": ["A learned potential took the relaxation's first steps, and DFT finished it. No distortion of lower symmetry was looked for, except any that an order of spins or orbitals brings, so the crystal may be unstable against one.", "The values with spin–orbit coupling rest on a further run, with no atom moved and the spins started along c. All the others leave it out.", "The hull is built from a list of measured and predicted phases of these elements, in the same method. Most of those were relaxed by a learned potential and then loosely by DFT, which in a few left the potential's cell as it was.", "The energies of the metals with a U, and of O₂, F₂ and Cl₂, each have a shift that is fitted to measured formation enthalpies.", "A label such as O1 counts that element's sites, in the structure's order.", "Our list of phases has no other structure of this formula, so none was compared.", "Dy is calculated as trivalent, with its 4f electrons held in the core, so their moment and levels are left out. Its PAW file is pslibrary's, regenerated with an added f projector that was set by agreement with VASP.", "Holding 4f in the core leaves false steps in formation energy from one lanthanide to the next. In our tests against measurement, and relative to La₂O₃, the sesquioxides in plain r²SCAN are bound too weakly by 0.4 eV for each Pr, 0.25 for Nd and 0.1 for Sm, and too strongly by up to 0.1 for Tb to Er and 0.2 for Tm. Gd's and Lu's, with 4f in the valence, are 0.15 and 0.2 too weak on that scale. The steps are smaller in alloys. The energy above the hull mostly cancels these steps. A frozen 4f shell overstates the lanthanides' contraction. In our r²SCAN tests against measured cells, insulators' volumes were typically 2% too large with Pr or Nd and 1 to 2% too small with Dy to Tm, against 0.5% too large with Y, La or Lu.", "Its gap is called direct or indirect in the zone of the magnetic cell, which is twice as large as the crystal's primitive cell and folds its bands.", "The formation energy isn't corrected for spin–orbit coupling.", "In our tests on oxides of divalent Mn or Ni, the gap in r²SCAN with a U was mostly too narrow, by up to 1.8 eV.", "With spin–orbit coupling a gap in r²SCAN+U is usually too narrow, so it needn't be nearer the real one than the gap without.", "Its values with spin–orbit coupling are our DFT code's without it, plus the changes that VASP finds in r²SCAN+U, since our DFT code can't add it with our PAW files that hold 4f electrons in the core.", "r²SCAN+U can choose the wrong magnetic order, or give one to a crystal that really has none."], "values": {"formation_energy_eV_per_atom": -2.548, "energy_above_hull_meV_per_atom": 2, "band_gap_eV": 3.48, "gap_is_direct": false, "least_direct_gap_eV": 3.5, "density_g_per_cm3": 7.7, "volume_Å3_per_atom": 11.3, "magnetic_order_without_4f_moments": "antiferromagnetic", "kind_of_order_is_decided_in_this_method": true, "net_moment_without_4f_moments_μB_per_formula_unit": 0.0, "band_gap_with_spin_orbit_eV": 3.33, "dimensions_of_bonding": 3, "is_polar": true, "nearest_neighbours_Å": {"W–O": 1.81, "Ni–O": 2.05, "Dy–O": 2.25, "Na–O": 2.29}, "neighbours": {"Na": "8 O (4 at 2.29 to 2.42 and 4 at 2.79 to 2.84 Å) [2 more O at 3.08 to 3.15 Å]", "Dy": "8 O at 2.25 to 2.53 Å [1 more O at 3.18 Å]", "Ni": "6 O at 2.05 to 2.12 Å [NiO₆ octahedron, angles 83 to 96°]", "W": "6 O at 1.81 to 2.09 Å [WO₆ octahedron, uneven bonds, angles 81 to 98°]", "O1 and O2": "1 W at 1.85 to 1.87 Å, 1 Ni at 2.05 to 2.08 Å (W–O–Ni 148 to 151°), 2 Na (1 at 2.31 to 2.33 and 1 at 2.79 to 2.80 Å) and 1 Dy at 2.51 to 2.53 Å", "O3": "1 Ni at 2.06 Å, 1 W at 2.09 Å and 2 Dy at 2.25 and 2.30 Å", "O4": "1 W at 1.81 Å, 1 Ni at 2.05 Å and 2 Na at 2.29 and 2.42 Å", "O5 and O6": "1 W at 1.97 to 1.99 Å, 1 Ni at 2.07 to 2.12 Å, 2 Dy at 2.29 to 2.43 Å and 1 Na at 2.81 to 2.84 Å"}, "shortest_distances_of_other_pairs_Å": {"Dy–Ni": 3.1, "Na–W": 3.11, "Dy–W": 3.16, "Na–Ni": 3.18, "Dy–Dy": 3.71, "Ni–W": 3.75, "Na–Na": 3.79, "Na–Dy": 3.91}, "lowest_mixture_of_other_formulas": [{"formula": "Dy2WO6", "space_group": "Pbca", "share_of_atoms": 0.45, "formation_energy_eV_per_atom": -3.342, "structure_is_from": "the Materials Project"}, {"formula": "Na2WO4", "space_group": "Fd-3m", "share_of_atoms": 0.35, "formation_energy_eV_per_atom": -2.284, "structure_is_from": "the Materials Project"}, {"formula": "NiO", "space_group": "Fm-3m", "share_of_atoms": 0.2, "formation_energy_eV_per_atom": -1.234, "structure_is_from": "the Materials Project"}], "energy_above_that_mixture_meV_per_atom": 2}, "measured": ["Measured: volume 11.36 Å³/atom (300 K, diffraction)."], "structure": {"cell": {"a": 5.314, "b": 5.496, "c": 7.741, "beta": 90.12}, "sites": [["Na", "2a", 0.2459, 0, 0.0015], ["Dy", "2a", 0.2653, 0.1027, 0.5007], ["Ni", "2a", 0.25, 0.5434, 0.7502], ["W", "2a", 0.2395, 0.5385, 0.2342], ["O", "2a", 0.0544, 0.2189, 0.7792], ["O", "2a", 0.0746, 0.2384, 0.2166], ["O", "2a", 0.1454, 0.5049, 0.4953], ["O", "2a", 0.3293, 0.568, 0.0092], ["O", "2a", 0.4401, 0.8175, 0.3139], ["O", "2a", 0.466, 0.8428, 0.687]], "relaxed_in": "r²SCAN+U (U = 2.4 eV on Ni and 3 eV on W)", "before_relaxation": {"source": "a calculated one from the Open Quantum Materials Database", "space_group": "P2_1", "cell": {"a": 5.307, "b": 5.484, "c": 7.732, "beta": 90.17}, "sites": [["Na", "2a", 0.2444, 0, 0.0019], ["Dy", "2a", 0.2652, 0.1034, 0.501], ["Ni", "2a", 0.251, 0.5446, 0.7505], ["W", "2a", 0.2399, 0.5396, 0.2337], ["O", "2a", 0.0559, 0.2236, 0.781], ["O", "2a", 0.0712, 0.2384, 0.2149], ["O", "2a", 0.1457, 0.5076, 0.4965], ["O", "2a", 0.3316, 0.5692, 0.0065], ["O", "2a", 0.4418, 0.8219, 0.3132], ["O", "2a", 0.4636, 0.8427, 0.6877]]}}, "notes_on_the_results": {"notes": ["Through its 8 O, Na shares faces with 1 Ni and 1 W, edges with 2 Na, 2 Dy, 2 Ni and 2 W, and corners with 2 Na, 4 Dy, 1 Ni and 1 W. Through its 8 O, Dy shares faces with 1 Ni and 1 W, edges with 2 Na, 2 Dy, 2 Ni and 2 W, and corners with 4 Na, 2 Dy, 1 Ni and 1 W. Through its 6 O, Ni shares faces with 1 Na and 1 Dy, edges with 2 Na and 2 Dy, and corners with 1 Na, 1 Dy and 6 W. Through its 6 O, W shares faces with 1 Na and 1 Dy, edges with 2 Na and 2 Dy, and corners with 1 Na, 1 Dy and 6 Ni.", "The formation energy is relative to bcc Na, hcp Dy (taken without spin, though weak 5d moments would lower that metal by about 20 meV per atom in r²SCAN with 4f frozen), Ni's fitted energy, W's fitted energy and O₂'s fitted energy.", "Occupations of the d shells' natural orbitals, out of 1 for each spin, with U = 2.4 eV on Ni and 3 eV on W: Ni, majority 1.00 × 3, 0.99 × 2 and minority 0.99 × 3, 0.14, 0.13; W, 0.40 × 2, 0.35, 0.34, 0.33 in both spins.", "In VASP's r²SCAN+U, the gap with spin–orbit coupling is 3.44 eV, against 3.59 eV without it. Its band edges weren't searched for again with spin–orbit coupling, so its gap with that may be too wide."]}, "run_times": {"relaxation_and_ground_state": ["The learned potential PET-OMat, first guess at the structure, which DFT may not use (20 atoms): 11 s on 4 vCPUs (AMD EPYC).", "Our DFT code, r²SCAN+U single point, 6 runs (20 atoms): from 16 s (36 k-points, light settings) to 29 s (48 k-points, spin-polarised, light settings) on 4 vCPUs (AMD EPYC), summing to 2.4 min.", "Our DFT code, r²SCAN+U single point, 12 runs (spin-polarised): from 13 s (20 atoms, 36 k-points, light settings) to 64 s (40 atoms, 96 k-points) on 16 vCPUs (AMD EPYC), summing to 5.7 min.", "Our DFT code, r²SCAN+U relaxation (20 atoms, 36 k-points, spin-polarised, 6 steps): 23 s on 16 vCPUs (AMD EPYC).", "Our DFT code, r²SCAN+U single point with band energies, 2 runs (40 atoms, 96 k-points, spin-polarised): 1.8 min (bands at 20 k-points) and 2.9 min (bands at 72 k-points) on 16 vCPUs (AMD EPYC)."]}}